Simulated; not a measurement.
{"formula": "Ag2Zn2Ga7", "space_group": "C2/c", "property": "plasma frequency and Fermi velocity", "method": {"name": "r²SCAN", "program": "The DFT code and BoltzTraP2 26.3.1", "known_error": "In our tests on 28 metals, its plasma frequencies missed the measured ones by 13% in the median and were mostly too high, most of all in the magnets Fe and FeSn, at 1.7 and 2.6 times the measured."}, "notes": ["BoltzTraP2 interpolated the bands from 8843 irreducible k-points. The sums over the Fermi surface are at 300 K, without spin–orbit coupling. The plasma frequency is Drude's, unscreened. All electrons are taken to have one mean free path λ, which isn't calculated. Correlations that make electrons heavier are left out."], "caution": "The crystal's structure or ground state is in some doubt; see the notes after the results.", "structure": {"cell": {"a": 6.633, "b": 11.451, "c": 10.812, "beta": 103.9}, "sites": [["Ag", "8f", 0.1285, 0.1756, 0.1662], ["Zn", "8f", 0.1093, 0.3403, 0.9814], ["Ga", "4e", 0, 0.572, 0.25], ["Ga", "8f", -0.0152, 0.1247, 0.624], ["Ga", "8f", 0.1276, 0.3654, 0.3609], ["Ga", "8f", 0.2588, 0.4387, 0.5978]], "relaxed_in": "r²SCAN", "starting_structure": "a calculated one from the Alexandria database"}, "values": {"plasma_frequency_eV": 4.54, "rms_fermi_velocity_1e5_m_per_s": 7.16, "resistivity_times_mean_free_path_1e-16_ohm_m2": 18.5, "lowest_plasma_frequency_eV": 4.1, "highest_plasma_frequency_eV": 4.98, "resistivity_times_mean_free_path_along_best_axis_1e-16_ohm_m2": 16.3, "resistivity_times_mean_free_path_along_worst_axis_1e-16_ohm_m2": 20.8}, "ground_state": {"method": "r²SCAN", "program": "dft", "energy_above_hull_meV_per_atom": 90, "magnetic_order": "none"}, "notes_on_the_results": {"notes": ["The plasma frequency is 4.98 eV at 11° from c, 4.49 along b and 4.10 at 11° from the normal to the bc plane, with a root mean square of 4.54. On their own k-mesh, these sums have 0.28 states per eV and atom at the Fermi level.", "The resistivity times λ is 16.3 × 10⁻¹⁶ Ω m² at 13° from c, 18.8 along b and 20.8 at 13° from the normal to the bc plane, with a harmonic mean of 18.5.", "The remaining notes are on the crystal's structure and ground state.", "The crystal's relaxation moved far from the starting structure."]}, "run_times": {"this_property": ["r²SCAN single point with band energies, 21 runs (22 atoms, 135 k-points): from 24 s (bands at 63 k-points) to 4.9 min (bands at 1,105 k-points) on 16 vCPUs (Intel Xeon), summing to 57 min.", "BoltzTraP2, band interpolation and Boltzmann transport, 5 runs (22 atoms, 7 bands): from 3 s (63 irreducible k-points) to 43 s (2,932 irreducible k-points) on 4 vCPUs (AMD EPYC), summing to 63 s.", "BoltzTraP2, band interpolation and Boltzmann transport (22 atoms, 7 bands, 8,843 irreducible k-points): 3.8 min on 32 vCPUs (AMD EPYC).", "Together these used 17 vCPU-hours."]}}